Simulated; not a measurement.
{"formula": "Sr6Ta2O11", "space_group": "P1", "property": "band gap under pressure", "method": {"name": "r²SCAN, from cells of slightly less and more volume with the shape and atoms relaxed, at 0 K", "program": "dft", "known_error": "In our tests of r²SCAN on nine mostly stiff crystals without moments, the gap's dE/d ln V was on average 1.0 eV from the measured one and its dE/dP 7 meV per GPa, though a soft crystal's error per GPa can be many times that."}, "notes": ["The slopes leave out spin–orbit coupling, which can change them.", "The remaining notes are on the crystal's structure and ground state.", "In a wide-gap oxide of Ti, V, Nb, Ta, Mo or W, the gap in r²SCAN is typically 0 to 15% below the measured edge of absorption, by our tests."], "structure": {"cell": {"a": 5.954, "b": 5.966, "c": 19.298, "alpha": 81.73, "beta": 82.44, "gamma": 60.07}, "sites": [["Sr", "1a", 0, 0, 0], ["Sr", "1a", 0.0256, 0.0806, 0.8167], ["Sr", "1a", 0.1771, 0.2619, 0.4031], ["Sr", "1a", 0.227, 0.3584, 0.2198], ["Sr", "1a", 0.3083, 0.3153, 0.031], ["Sr", "1a", 0.3883, 0.4431, 0.6894], ["Sr", "1a", 0.4731, 0.588, 0.5004], ["Sr", "1a", 0.5251, 0.634, 0.318], ["Sr", "1a", 0.6629, 0.7177, 0.9021], ["Sr", "1a", 0.6915, 0.7953, 0.7196], ["Sr", "1a", 0.8275, 0.8898, 0.53], ["Sr", "1a", 0.8763, 0.0434, 0.1891], ["Ta", "1a", 0.0281, 0.2448, 0.6099], ["Ta", "1a", 0.3413, 0.3997, 0.8602], ["Ta", "1a", 0.6735, 0.6795, 0.1099], ["Ta", "1a", 0.8482, 0.9567, 0.3596], ["O", "1a", 0.004, 0.6796, 0.1099], ["O", "1a", 0.0535, 0.5185, 0.796], ["O", "1a", 0.0815, 0.0699, 0.2971], ["O", "1a", 0.0965, 0.6712, 0.9241], ["O", "1a", 0.1481, 0.7036, 0.4169], ["O", "1a", 0.1602, 0.061, 0.5296], ["O", "1a", 0.1858, 0.4721, 0.5815], ["O", "1a", 0.2167, 0.1076, 0.6906], ["O", "1a", 0.2324, 0.1551, 0.9129], ["O", "1a", 0.4445, 0.6447, 0.8031], ["O", "1a", 0.4839, 0.8052, 0.0295], ["O", "1a", 0.5164, 0.0378, 0.1381], ["O", "1a", 0.5402, 0.5542, 0.1903], ["O", "1a", 0.5434, 0.2004, 0.3057], ["O", "1a", 0.5893, 0.1205, 0.7991], ["O", "1a", 0.6265, 0.2902, 0.925], ["O", "1a", 0.6256, 0.8415, 0.4226], ["O", "1a", 0.6985, 0.5753, 0.6103], ["O", "1a", 0.7523, 0.239, 0.4221], ["O", "1a", 0.8009, 0.0872, 0.6374], ["O", "1a", 0.8986, 0.3212, 0.0817], ["O", "1a", 0.9287, 0.6892, 0.2947]], "relaxed_in": "r²SCAN", "starting_structure": "a guess, made by putting other elements into another crystal's structure, and relaxing or resizing it with learned potentials"}, "values": {"gap_slope_with_pressure_meV_per_GPa": 28.3, "gap_slope_with_log_volume_eV": -2.81, "least_direct_gap_slope_with_log_volume_eV": -2.81, "hydrostatic_bulk_modulus_GPa": 99.4}, "ground_state": {"method": "r²SCAN", "program": "dft", "energy_above_hull_meV_per_atom": 0, "band_gap_eV": 4.28, "band_gap_with_spin_orbit_eV": 4.28, "magnetic_order": "none"}, "notes_on_the_results": {"notes": ["With 2% less and more volume (steps of 0.02 in ln V), and the shape and atoms relaxed, the pressure changes by +2.07 and −1.90 GPa, which is a bulk modulus of 99.4 GPa. Each 1% of volume changes a by 0.38%, b by 0.32% and c by 0.26%, and the angles too.", "The r²SCAN gap changes by +53 meV when squeezed and by −59 meV when stretched, so dE/d ln V is −2.81 eV and dE/dP is 28.3 meV per GPa.", "The least direct gap changes by +53 meV when squeezed and by −60 meV when stretched, so its dE/d ln V is −2.81 eV and its dE/dP is 28.3 meV per GPa."]}, "run_times": {"this_property": ["r²SCAN relaxation in a fixed cell, 9 runs (38 atoms, 84 k-points): from 1.7 min (3 steps) to 3.2 min (6 steps) on 16 vCPUs (AMD EPYC), summing to 24 min.", "r²SCAN single point with band energies, 3 runs (38 atoms, 16 k-points, bands at 54 k-points): 47 to 50 s each on 16 vCPUs (AMD EPYC), summing to 2.4 min.", "Together these used 7.1 vCPU-hours."]}}